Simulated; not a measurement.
{"formula": "Ag2SnTeS2", "space_group": "Cmc2_1", "property": "lattice thermal conductivity", "of": {"temperature_K": 300}, "method": {"name": "the phonons' Boltzmann equation with three-phonon, four-phonon and isotope scattering, and wave-like tunnelling between branches, on forces from r²SCAN+rVV10", "program": "The DFT code, phono3py 4.13 and FourPhonon 1.3, with our own scripts for the force constants", "known_error": "In our tests near 300 K, some in PBEsol, crystals that were too anharmonic for this method or had imaginary modes came out at 0.3 to 4 times the measured value."}, "notes": ["Te and S are ordered here on sites with like surroundings, over which a real sample may mix them at random. The conductivity is the ordered model's. Scattering by disorder is left out, so the disordered alloy's may be several times lower, above all where it mixes unlike masses.", "Wavevectors q are in the reciprocal axes of the conventional cell.", "The values leave out spin–orbit coupling.", "The remaining notes are on the crystal's structure and ground state.", "r²SCAN+rVV10 puts Cu's and Ag's filled d levels too high, so such a compound's gap is typically 0.6 to 1.1 eV too narrow, and can close."], "caution": "Some of these results are doubtful; see the notes after them.", "values": {"conductivity_W_per_m_K": null}, "structure": {"cell": {"a": 12.358, "b": 7.323, "c": 7.091}, "sites": [["Ag", "8b", 0.1831, 0.1474, 0], ["Sn", "4a", 0, 0.3117, 0.4404], ["Te", "4a", 0, 0.3203, 0.8373], ["S", "8b", 0.1658, 0.1672, 0.3528]], "relaxed_in": "r²SCAN+rVV10", "starting_structure": "a calculated one from the Alexandria database"}, "ground_state": {"method": "r²SCAN+rVV10", "program": "dft", "energy_above_hull_meV_per_atom": 79, "magnetic_order": "none"}, "notes_on_the_results": {"notes": ["The conductivity isn't settled, since at 300 K the calculated widths of its phonons are on average 16.4% of their frequencies, counting none as over 100%, and we trust this perturbation theory only up to 8%. Without four-phonon scattering, whose calculated rates are unsure once they are so high, the mean width would be 8.7%. The fitted force constants give no imaginary phonon.", "The solution itself came to 0.27 W/(m K), as a mean over directions. That and the figures below may be far off, and count as no values. In our tests, crystals that were too anharmonic mostly came out at 0.4 to 0.9 times their measured conductivities, but CuI at 4 times. The force constants were fitted to the forces in 118 randomly displaced supercells, with Born charges found by perturbation theory with r²SCAN.", "By direction, the solution came to 0.30 W/(m K) along a, 0.23 along b and 0.29 along c.", "The heat capacity is 1.46 MJ/(m³ K). In displacements as large as classical thermal motion's, the cubic forces are 25% of the harmonic ones. The strongest bonds set that figure, which says little of a loosely held atom. Over all the modes, most of which carry little heat, the phonons' widths are on average 16.4% of their frequencies, and would be 8.7% without four-phonon scattering. Four-phonon collisions make 41% of the scattering of those that carry the heat.", "Half of the heat is carried by phonons below 32 cm⁻¹, and nine tenths below 154, in a spectrum that reaches 372 and whose widest gap runs from 248 to 330. Half is carried by free paths of over 1.5 nm, in modes that hold 1.5% of the heat capacity. Half is carried by phonons that are faster than 1.2 km/s, and half by those that live longer than 1.0 ps. These medians follow whichever modes still carry the heat, so more scattering can raise them.", "By frequency, in steps of 25 cm⁻¹ from zero, the shares of the heat are 44, 18, 18, 8, 2, 0, 4, 0 and 1%, with 5% above 225. By branch, counted from the lowest at each wavevector, the first 6 carry 16, 22, 5, 3, 3 and 2%, and the other 30 together 49%.", "These are the 8 modes with the largest shares of the heat on this mesh of 810 wavevectors, each with its number of equivalent wavevectors, its frequency, speed and lifetime, and their joint share: branch 2 at q = (0, 1/9, 0), ×2, 7 cm⁻¹, 1.4 km/s, 34 ps, 3.1%; branch 1 at q = (1/5, 0, 0), ×2, 7 cm⁻¹, 1.4 km/s, 30 ps, 2.9%; branch 2 at q = (0, 0, 1/9), ×2, 6 cm⁻¹, 1.2 km/s, 32 ps, 2.2%; branch 2 at q = (1/5, 1/9, 1/9), ×8, 13 cm⁻¹, 1.4 km/s, 6.8 ps, 2.0%; branch 2 at q = (1/5, 1/9, 0), ×4, 11 cm⁻¹, 1.4 km/s, 12 ps, 2.0%; branch 1 at q = (1/5, 1/9, 0), ×4, 10 cm⁻¹, 1.3 km/s, 14 ps, 1.9%; branch 2 at q = (0, 1/9, 1/9), ×4, 12 cm⁻¹, 1.6 km/s, 8.7 ps, 1.9%; branch 2 at q = (1/5, 0, 0), ×2, 7 cm⁻¹, 1.3 km/s, 20 ps, 1.8%. The modes nearest Γ also stand for the longer waves that the mesh misses, so their shares, and those of the lowest frequencies, depend on the mesh. The four-phonon rates are sampled at random, so the lifetime and share of a mode that is scattered mostly that way can be far off.", "It would be 42% higher without four-phonon scattering, the same with one isotope of each element, and the same by relaxation times, which treat every collision as resisting the flow. Tunnelling between modes gives 56% of it, or 0.15 W/(m K), which is left out of the shares of the heat above. Our own correction for the longest sound waves, which phono3py's mesh samples poorly, gives 5% of the conductivity. In grains of 100 nm, whose walls scatter every phonon, it is 0.27 W/(m K), or 100% as much. That includes 0.15 W/(m K) of tunnelling, which was calculated again with the walls' scattering added to the modes' widths. Of the heat in those grains, tunnelling aside, half is carried below 39 cm⁻¹ and nine tenths below 157, and the lowest three branches carry 38%. With tunnelling, the conductivity within such a grain is 0.29 W/(m K) along a, 0.22 along b and 0.29 along c. Tunnelling isn't calculated again for the mean values without four-phonon scattering and with one isotope of each element, but is held at 0.15 W/(m K).", "By the fitted force constants, the lowest optical mode at Γ is 18 cm⁻¹, moving the atoms mostly along a, with 60% of its kinetic energy on Ag and 27% on Te; and the lowest mode of the waves that double the cell, at q = (0, 0, 1/2), is 5 cm⁻¹, with 73% of its kinetic energy on Ag and 18% on Te. Under 40 cm⁻¹ the fit can be off by tens of cm⁻¹, and can hide a weak instability. A mode can be low because its atoms are heavy, so these shares needn't show which atom is held most loosely.", "At 300 K its phonons are strongly damped. Heat then also shifts their frequencies, which is left out, and can change the value by a third or more.", "In its harmonic spectrum, by frozen waves, a mode at Γ or on the zone's boundary is too soft, beside the calculation's noise, to be sure of its frequency or that it's real."]}, "run_times": {"this_property": ["Drawing of randomly displaced supercells: 2 s on 4 vCPUs (AMD EPYC).", "r²SCAN+rVV10 single point, 122 runs: from 10 s (36 atoms, 2×2×2 k-mesh) to 43 s (60 atoms, 16 k-points) on 16 vCPUs, summing to 37 min.", "r²SCAN DFPT permittivity and Born charges with their ground state (12 atoms, 120 k-points, further k-points of its own for the field's response): 92 s on 16 vCPUs (AMD EPYC).", "phono3py and FourPhonon, phonon Boltzmann transport with three-phonon scattering and randomly sampled four-phonon processes, after a fit of force constants to given forces (12 atoms, 810 three-phonon q-points): 7.3 min on 16 vCPUs (AMD EPYC).", "Together these used 12 vCPU-hours."]}}